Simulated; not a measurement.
{"formula": "YbMn2Ge2", "space_group": "I4/mmm", "property": "Bader charges", "method": {"name": "r²SCAN, with Bader's analysis of the density", "program": "our DFT code", "known_error": "In our tests on over 100 crystals, our DFT code's and VASP's mean charges of an element differed by 0.01 e in the median, and by about 0.3 e at most, in perchlorates, where our DFT code's match a calculation with all the electrons."}, "notes": ["A Bader charge is not an oxidation state: in a salt it's usually smaller, and in an alloy it also counts how the atoms share the space.", "Our own script averages the atoms' charges, and gives any maximum of the density on a bond between two like atoms of a non-metal or metalloid to those atoms.", "Electrons between the atoms, as in an electride, count as an atom's unless the density has a maximum there.", "The values leave out spin–orbit coupling.", "The remaining notes are on the crystal's structure and ground state.", "r²SCAN binds trivalent Yb too weakly, by about 0.6 eV for each Yb atom beyond its usual error, and divalent YbCl₂ by 0.4, in our tests against measurement. It also puts Yb's filled 4f levels too high, which narrows the gap of a compound of divalent Yb or closes it.", "r²SCAN can give a metal moments that are too large, or that the real one lacks, and can choose the wrong order.", "r²SCAN's large moments on Mn made several metals' volumes over 5% too large in our tests."], "caution": "The crystal's structure or ground state is in some doubt; see the notes after the results.", "values": {"mean_charges_e": {"Yb": 1.44, "Mn": 0.43, "Ge": -1.15}, "mean_basin_volumes_Å3": {"Yb": 16.6, "Mn": 14.3, "Ge": 22.9}}, "structure": {"cell": {"a": 4.108, "c": 10.792}, "sites": [["Yb", "2a", 0, 0, 0], ["Mn", "4d", 0, 0.5, 0.25], ["Ge", "4e", 0, 0, 0.3841]], "relaxed_in": "r²SCAN", "starting_structure": "a calculated one from the Materials Project"}, "ground_state": {"method": "r²SCAN", "program": "our DFT code", "energy_above_hull_meV_per_atom": 0, "magnetic_order": "antiferromagnetic"}, "notes_on_the_results": {"notes": ["The remaining notes are on the crystal's structure and ground state.", "Spin–orbit coupling takes the ground state's density of states at the Fermi level from 0.48 to 1.15 per eV per atom. So large a change may come from a sharp peak, and is then unreliable."]}, "run_times": {"this_property": ["Our DFT code, r²SCAN single point with Bader charges (5 atoms, 972 k-points, spin-polarised): 1.8 min on 4 vCPUs (AMD EPYC)."]}}